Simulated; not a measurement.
{"formula": "C17H10ClN3O2", "space_group": "P-1", "property": "orbital make-up of the electronic states", "method": {"name": "r²SCAN+rVV10, with Löwdin's projections of the states", "program": "our DFT code", "known_error": "In our tests on 61 crystals, our DFT code and VASP agreed within 0.05 eV on a centre and 1 point on a share nine times in ten, but another choice of orbitals often changes a share by 10 to 60% of itself, and typically moves a centre by 0.1 eV, or by 0.3 for an early metal's d and 0.7 for a metal's p."}, "notes": ["Our DFT code projects the states on free atoms' orbitals, made orthogonal by Löwdin's method, and our own script averages over energy, so counts and shares are approximate.", "A shell's centre is the mean energy of the middle 80% of its filled states, over all its element's atoms, and its marks are the means around their 10% and 90% points. Its count includes its share of the bonds, so a formally empty shell has one too.", "Energies are from the valence-band top, and states are counted down to −12 eV. A shell may have gaps between its marks, so its centre is a mean and needn't be a level. Weight in a distant band can pull a mark far out, and the centre too.", "The shares of the highest filled and the lowest empty state are means over any states that are degenerate with them. Those within 0.3 eV can differ, since a flatter band nearby can outweigh that state.", "The rest of the states lies in shells that aren't named, such as most elements' outer s, or in no orbital, as between the atoms.", "The remaining notes are on the crystal's structure and ground state.", "In a crystal of molecules, the gap in r²SCAN+rVV10 was typically 35 to 45% narrower than by G₀W₀ in our tests."], "caution": "Some of these results are doubtful; see the notes after them.", "values": {"filled_shells": {"C 2p": {"electrons_per_atom": 2.7, "centre_eV": -5.11, "lower_mark_eV": -9.9, "upper_mark_eV": -1.0}, "H 1s": {"electrons_per_atom": 0.7, "centre_eV": -6.09, "lower_mark_eV": -10.0, "upper_mark_eV": -3.1}, "O 2p": {"electrons_per_atom": 4.3, "centre_eV": -4.55, "lower_mark_eV": -8.8, "upper_mark_eV": -1.5}, "N 2p": {"electrons_per_atom": 3.1, "centre_eV": -4.64, "lower_mark_eV": -10.1, "upper_mark_eV": -1.2}, "Cl 3p": {"electrons_per_atom": 5.1, "centre_eV": -3.51, "lower_mark_eV": -6.9, "upper_mark_eV": -1.7}}, "shares_within_0.3_eV_of_the_valence_band_top_percent": {"C 2p": 75, "N 2p": 19, "O 2p": 4, "Cl 3p": 2, "the rest": 1}, "shares_within_0.3_eV_of_the_conduction_band_bottom_percent": {"C 2p": 78, "O 2p": 10, "N 2p": 9, "the rest": 3}, "shares_of_the_highest_filled_state_percent": {"C 2p": 74, "N 2p": 16, "O 2p": 5, "Cl 3p": 4, "the rest": 1}, "shares_of_the_lowest_empty_state_percent": {"C 2p": 77, "N 2p": 10, "O 2p": 9, "the rest": 3}}, "structure": {"cell": {"a": 5.86, "b": 7.333, "c": 15.31, "alpha": 85.77, "beta": 88.26, "gamma": 81.28}, "sites": [["C", "2i", 0.0022, 0.1833, 0.0811], ["C", "2i", -0.0062, 0.9327, 0.3933], ["C", "2i", 0.0175, 0.5633, 0.2281], ["C", "2i", 0.0412, 0.3435, 0.8572], ["C", "2i", 0.0929, 0.5307, 0.624], ["C", "2i", 0.0875, 0.6516, 0.0659], ["C", "2i", 0.1046, 0.919, 0.7471], ["C", "2i", 0.1216, 0.0332, 0.2211], ["C", "2i", 0.1514, 0.4462, 0.706], ["C", "2i", 0.1346, 0.3937, 0.3934], ["C", "2i", 0.1701, 0.9705, 0.6623], ["C", "2i", 0.1714, 0.086, 0.132], ["C", "2i", 0.2302, 0.76, 0.8842], ["C", "2i", 0.2215, 0.8903, 0.3636], ["C", "2i", 0.246, 0.485, 0.2458], ["C", "2i", 0.2876, 0.9354, 0.2784], ["C", "2i", 0.3032, 0.4013, 0.328], ["H", "2i", 0.0536, 0.1098, 0.5403], ["H", "2i", 0.1802, 0.3298, 0.4579], ["H", "2i", 0.2252, 0.5385, 0.5734], ["H", "2i", 0.2539, 0.5786, 0.0483], ["H", "2i", 0.3286, 0.3871, 0.7196], ["H", "2i", 0.3471, 0.9347, 0.6402], ["H", "2i", 0.3435, 0.0481, 0.1046], ["H", "2i", 0.3786, 0.4904, 0.1951], ["H", "2i", 0.4625, 0.8971, 0.254], ["H", "2i", 0.4813, 0.3446, 0.341], ["O", "2i", 0.2699, 0.8196, 0.7988], ["O", "2i", 0.3896, 0.6664, 0.9222], ["N", "2i", 0.0448, 0.2326, 0.9922], ["N", "2i", 0.2426, 0.2256, 0.8722], ["N", "2i", 0.2459, 0.158, 0.9528], ["Cl", "2i", 0.4235, 0.7788, 0.4384]], "relaxed_in": "r²SCAN+rVV10", "starting_structure": "a measured one from the Crystallography Open Database"}, "ground_state": {"method": "r²SCAN+rVV10", "program": "our DFT code", "energy_above_hull_meV_per_atom": 322, "magnetic_order": "none"}, "notes_on_the_results": {"notes": ["What a shell has below the lowest energy that is counted, as in the 2s bands of N, O and F, is left out, so its count can be short. That limit may run through a band here, so the marks and centres of N 2p may depend on it.", "The remaining notes are on the crystal's structure and ground state.", "Its volume ends 7% smaller than in the measured structure from which it began. The calculation leaves out thermal and zero-point expansion."]}, "run_times": {"this_property": ["Our DFT code, r²SCAN+rVV10 single point with density of states (66 atoms, 60 k-points, 320-point k-mesh for the density of states): 4.4 min on 16 vCPUs (Intel Xeon)."]}}